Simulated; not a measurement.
{"material": "amorphous SiO₂/largely crystalline HfO₂ with an oxide layer of 50% Ca and 50% La, at 3.6×10¹⁴ cations/cm²", "family": "thinner and thicker dipole layers between amorphous silica and largely crystalline hafnia", "design": {"dopant": "Ca", "codopant": "La", "share": 50, "cations": 4}, "added_cations_1e14_per_cm2": {"Ca": 1.81, "La": 1.81}, "method": "Learned potentials made this structure. NEP89 quenched the two films, and PET-MAD relaxed them, and then, with every mass set to 25 u, melted the middle of the stack at 5000 K, held it at 3200 K for 4.5 ps, cooled it to 1400 K in 9 ps and then to 100 K, and relaxed it. r²SCAN at 500 eV (PAW, Γ point, dipole correction) then relaxed it for up to 12 steps, towards 0.12 eV/Å. Atoms tagged 0 stayed where the potentials put them, and those tagged 2 moved as one body. The undoped stacks' and crystalline oxides' values were calculated beforehand in the DFT code, with the same PAW files. A threshold shift is the vacuum step of a blank, which is the same stack with a layer of HfO₂, less this stack's. The blank's layer has as many cations as this one. What HSE06 adds to the blank is taken from a blank with eight. No cell was tested for whether bonds still join the silica to the hafnia.", "check_against_measurements": "At this dose the method failed its check. With La, Al and Y, mean shifts from the blank were 0.165 V off, where predicting no shift gives 0.166, though the three came out in the measured order. From the stack with no layer, which wasn't the check's zero, they were 0.05 V off. The measured values were interpolated or scaled from other doses, and the other elements and quantities are unchecked at this one. No measured shift was compared for Ca. Measured with La alone, in other stacks: −55 mV for each 10¹⁴/cm² (Suarez-Segovia et al., IEEE Electron Device Letters), and −0.35 V from a cap of unknown dose (Sato et al., VLSI Symposium 2008).", "limits": "There is no silicon channel, gate metal or fixed charge, and the layer was put at the interface by hand. The potentials have no explicit long-range electrostatics. PET-MAD's energies favour large dipoles more than r²SCAN's do, so it probably exaggerates differences between layers. The slab's free faces can set its gap. The melt's height is fixed by an assumed volume for each oxide, which the added thickness mostly repeats.", "note": "This is one small glass. Its step scatters from glass to glass by 0.6 to 1.2 V, depending on the layer, so only the mean of many is a prediction. A state's shares are as the DFT code divides it among the atoms, and another division would give other shares.", "zero_of_the_shifts": "The blank only adds HfO₂ to HfO₂, which should shift nothing, yet its vacuum step lies 0.21 ± 0.05 V from that of the stack with no layer, for an unknown cause. So the zero of these shifts is unsure by about that much, and those from the blank were mostly more negative than the measured ones.", "threshold_shift_of_all_cells_V": {"mean": -0.35, "standard_error": 0.078, "cells": 127, "mean_from_the_stack_with_no_layer": -0.136}, "r2SCAN": {"vacuum_step_hafnia_less_silica_eV": -0.973, "slab_gap_eV": 4.442, "highest_filled_state_shares": {"Si": 0.01, "O": 0.93, "Hf": 0.04, "La": 0.02, "Ca": 0.0}, "lowest_empty_state_shares": {"Si": 0.0, "O": 0.39, "Hf": 0.61, "La": 0.0, "Ca": 0.0}, "threshold_shift_V": -0.429, "largest_force_left_eV_per_angstrom": 0.067, "dopants": {"Ca": {"effective_coordination_number": 5.39, "oxygen_bond_angstrom": 2.354, "share_of_its_oxygens_on_Si": 0.8, "share_of_its_oxygens_on_Hf": 0.5}, "La": {"effective_coordination_number": 5.07, "oxygen_bond_angstrom": 2.396, "share_of_its_oxygens_on_Si": 0.73, "share_of_its_oxygens_on_Hf": 0.45}}, "Si_O_Si_bridges": 40, "oxygens_on_one_Si": 15, "O_O_bonds": 0}, "structure_from_the_learned_potentials": {"cell_angstrom": [10.5, 10.5, 28.0], "elements": "Si O O Si Si Si Si O O Si Si O Si O O O O O O Si O O Si O O O O Si O Si O Si O O O O O O Si O O O Si O Si O Si Si O Si O Si Si O O Si O O O O O O O Si O Si O O O O O O O O O Hf Hf Hf O O O Hf O Hf O Hf O Hf Hf Hf O O O Hf O O Hf Hf O O Hf Hf O O O Hf O O Hf O O Hf O O O O O Hf Hf O O Hf O O Hf O O Hf Hf O O O O O O O O O O O Hf O O O O O O La Ca Ca O La O", "tags": "000110000011010101110110011001011111011101001111100011011110010010101010121212222212222122112112112121211122111211212122112212222111211211211122111111111", "positions_angstrom": [[0.76, 0.581, 6.091], [4.452, 4.374, 8.257], [8.65, 3.185, 6.98], [5.004, 3.649, 14.976], [8.985, 4.487, 10.661], [4.683, 7.5, 6.791], [5.706, 1.906, 6.184], [0.191, 9.733, 6.798], [2.17, 0.05, 5.439], [8.631, 1.666, 6.391], [6.206, 6.702, 10.699], [6.033, 8.206, 11.285], [9.533, 9.768, 7.941], [1.73, 5.069, 15.197], [4.379, 6.017, 6.178], [9.319, 5.678, 11.593], [1.183, 1.844, 7.017], [1.739, 0.109, 10.713], [8.215, 3.229, 11.134], [7.306, 9.51, 13.844], [5.341, 3.475, 5.919], [5.773, 10.281, 9.67], [9.774, 3.391, 15.032], [3.704, 10.429, 7.694], [3.813, 7.754, 8.147], [6.114, 9.073, 14.844], [2.11, 8.994, 13.187], [9.352, 4.511, 7.584], [2.787, 3.875, 6.281], [3.187, 3.434, 12.385], [4.206, 8.718, 5.8], [1.172, 5.14, 13.709], [10.087, 9.993, 9.431], [1.355, 6.523, 12.894], [8.375, 8.343, 13.593], [6.718, 10.308, 12.414], [7.197, 1.58, 5.641], [7.274, 6.737, 9.467], [3.22, 4.329, 9.37], [6.584, 5.749, 11.895], [8.646, 0.603, 7.634], [3.63, 3.932, 10.898], [1.56, 3.396, 7.228], [2.054, 3.38, 8.773], [3.426, 7.033, 9.574], [7.478, 6.861, 16.642], [1.716, 7.905, 12.089], [3.131, 0.73, 11.138], [2.801, 7.826, 10.839], [7.62, 7.162, 7.94], [9.89, 1.242, 5.398], [4.726, 0.668, 8.724], [5.712, 9.754, 11.22], [3.069, 1.806, 12.344], [8.622, 8.436, 7.936], [0.231, 9.991, 10.906], [4.784, 6.332, 10.073], [3.82, 1.402, 9.836], [5.58, 2.102, 14.908], [9.582, 4.357, 9.18], [0.354, 4.46, 6.949], [0.345, 8.432, 11.383], [4.675, 0.869, 5.464], [4.265, 4.461, 6.633], [9.971, 0.286, 12.061], [3.661, 10.243, 6.069], [2.46, 5.774, 9.304], [8.454, 5.859, 7.355], [1.719, 3.991, 12.71], [5.608, 1.663, 7.801], [8.1, 0.298, 14.467], [6.298, 7.531, 7.052], [2.238, 7.059, 16.909], [6.553, 1.646, 22.6], [7.661, 5.226, 18.604], [5.115, 1.645, 21.074], [7.223, 1.648, 15.844], [10.37, 5.14, 21.07], [6.227, 10.394, 20.787], [8.998, 5.139, 22.538], [3.701, 6.9, 20.594], [10.365, 1.644, 21.071], [9.844, 4.008, 16.551], [5.112, 8.646, 21.079], [3.699, 10.398, 20.591], [7.7, 10.393, 22.172], [8.959, 3.385, 20.586], [3.586, 6.952, 18.448], [7.703, 6.892, 22.172], [7.704, 3.39, 22.17], [7.315, 3.099, 17.233], [4.16, 3.871, 13.603], [3.742, 8.65, 22.552], [1.106, 5.324, 17.121], [4.48, 3.9, 16.531], [8.953, 6.895, 20.587], [3.696, 10.317, 18.514], [8.857, 10.29, 18.401], [1.301, 8.645, 22.599], [10.213, 5.139, 18.872], [2.45, 6.895, 22.176], [8.908, 3.577, 18.435], [6.236, 3.393, 20.778], [9.602, 1.696, 18.797], [7.645, 8.579, 18.52], [3.578, 3.486, 18.385], [0.986, 3.392, 20.779], [6.559, 5.141, 22.599], [1.385, 1.368, 16.418], [5.019, 8.635, 18.944], [5.007, 6.905, 16.986], [2.452, 3.392, 22.173], [2.462, 5.241, 18.644], [9.998, 10.191, 16.808], [0.979, 6.894, 20.786], [2.466, 8.611, 18.814], [0.977, 10.396, 20.785], [8.812, 6.922, 18.351], [2.448, 10.396, 22.176], [8.994, 8.644, 22.542], [7.196, 0.155, 17.192], [6.175, 8.624, 17.062], [3.743, 1.645, 22.548], [3.708, 3.391, 20.59], [6.221, 5.252, 17.128], [6.228, 6.895, 20.788], [1.306, 5.142, 22.599], [10.364, 8.645, 21.072], [5.119, 5.142, 21.075], [10.277, 7.0, 16.961], [3.002, 1.538, 15.459], [10.148, 8.671, 18.952], [8.95, 10.395, 20.585], [4.967, 5.056, 18.86], [4.514, 1.696, 18.862], [6.554, 8.644, 22.602], [8.283, 2.959, 14.591], [1.857, 0.376, 18.087], [1.301, 1.648, 22.6], [10.084, 4.658, 13.991], [1.053, 8.73, 17.343], [1.637, 9.764, 15.672], [3.747, 5.143, 22.544], [8.993, 1.639, 22.545], [4.495, 9.796, 16.756], [0.158, 2.061, 14.909], [4.223, 10.154, 11.75], [3.706, 10.144, 14.548], [8.335, 1.644, 12.545], [10.377, 9.752, 14.133], [6.2, 4.781, 15.042], [7.967, 5.994, 13.591], [1.812, 3.154, 17.439]]}, "structure_after_r2SCAN": {"cell_angstrom": [10.5, 10.5, 28.0], "elements": "Si O O Si Si Si Si O O Si Si O Si O O O O O O Si O O Si O O O O Si O Si O Si O O O O O O Si O O O Si O Si O Si Si O Si O Si Si O O Si O O O O O O O Si O Si O O O O O O O O O Hf Hf Hf O O O Hf O Hf O Hf O Hf Hf Hf O O O Hf O O Hf Hf O O Hf Hf O O O Hf O O Hf O O Hf O O O O O Hf Hf O O Hf O O Hf O O Hf Hf O O O O O O O O O O O Hf O O O O O O La Ca Ca O La O", "tags": "000110000011010101110110011001011111011101001111100011011110010010101010121212222212222122112112112121211122111211212122112212222111211211211122111111111", "positions_angstrom": [[0.76, 0.581, 6.091], [4.452, 4.374, 8.257], [8.65, 3.185, 6.98], [5.106, 3.832, 14.798], [8.949, 4.649, 10.622], [4.683, 7.5, 6.791], [5.706, 1.906, 6.184], [0.191, 9.733, 6.798], [2.17, 0.05, 5.439], [8.631, 1.666, 6.391], [6.209, 6.732, 10.711], [6.05, 8.244, 11.283], [9.533, 9.768, 7.941], [1.878, 5.193, 15.019], [4.379, 6.017, 6.178], [9.38, 5.858, 11.484], [1.183, 1.844, 7.017], [1.786, 0.203, 10.627], [8.081, 3.465, 11.111], [7.427, 9.683, 13.676], [5.341, 3.475, 5.919], [5.78, 10.243, 9.59], [9.882, 3.571, 14.84], [3.704, 10.429, 7.694], [3.813, 7.754, 8.147], [6.224, 9.211, 14.635], [2.175, 9.178, 13.071], [9.352, 4.511, 7.584], [2.787, 3.875, 6.281], [3.235, 3.496, 12.308], [4.206, 8.718, 5.8], [1.28, 5.272, 13.55], [10.105, 10.046, 9.4], [1.484, 6.657, 12.773], [8.538, 8.556, 13.465], [6.825, 10.413, 12.236], [7.197, 1.58, 5.641], [7.26, 6.74, 9.46], [3.22, 4.342, 9.347], [6.623, 5.827, 11.921], [8.646, 0.603, 7.634], [3.712, 3.932, 10.829], [1.56, 3.396, 7.228], [2.054, 3.38, 8.773], [3.437, 7.052, 9.57], [7.644, 7.041, 16.363], [1.771, 8.062, 12.012], [3.172, 0.789, 11.107], [2.83, 7.956, 10.749], [7.62, 7.162, 7.94], [9.89, 1.242, 5.398], [4.726, 0.668, 8.724], [5.759, 9.788, 11.15], [3.108, 1.862, 12.32], [8.622, 8.436, 7.936], [0.273, 10.107, 10.855], [4.784, 6.357, 10.101], [3.878, 1.463, 9.822], [5.697, 2.293, 14.702], [9.582, 4.357, 9.18], [0.354, 4.46, 6.949], [0.377, 8.558, 11.343], [4.675, 0.869, 5.464], [4.265, 4.461, 6.633], [10.032, 0.473, 11.964], [3.661, 10.243, 6.069], [2.466, 5.79, 9.323], [8.454, 5.859, 7.355], [1.771, 4.093, 12.56], [5.608, 1.663, 7.801], [8.158, 0.506, 14.296], [6.298, 7.531, 7.052], [2.395, 7.291, 16.666], [6.718, 1.9, 22.343], [7.811, 5.476, 18.38], [5.28, 1.898, 20.817], [7.324, 1.878, 15.669], [10.536, 5.394, 20.813], [6.392, 10.647, 20.53], [9.163, 5.392, 22.281], [3.866, 7.154, 20.338], [10.53, 1.898, 20.814], [9.975, 4.214, 16.343], [5.278, 8.9, 20.823], [3.864, 10.652, 20.335], [7.866, 10.647, 21.915], [9.125, 3.638, 20.33], [3.745, 7.192, 18.201], [7.868, 7.146, 21.916], [7.869, 3.643, 21.913], [7.427, 3.343, 17.039], [4.219, 4.033, 13.462], [3.907, 8.904, 22.295], [1.259, 5.558, 16.912], [4.603, 4.118, 16.342], [9.118, 7.148, 20.331], [3.846, 10.572, 18.269], [9.001, 10.516, 18.148], [1.466, 8.899, 22.342], [10.362, 5.386, 18.622], [2.616, 7.148, 21.92], [9.042, 3.814, 18.204], [6.401, 3.646, 20.522], [9.75, 1.931, 18.503], [7.807, 8.787, 18.245], [3.716, 3.73, 18.181], [1.152, 3.646, 20.522], [6.724, 5.394, 22.343], [1.533, 1.648, 16.238], [5.18, 8.888, 18.69], [5.166, 7.132, 16.742], [2.617, 3.646, 21.916], [2.617, 5.496, 18.424], [10.098, 10.371, 16.534], [1.145, 7.148, 20.529], [2.636, 8.852, 18.571], [1.143, 10.649, 20.529], [8.977, 7.148, 18.088], [2.613, 10.649, 21.919], [9.159, 8.898, 22.286], [7.323, 0.386, 16.998], [6.322, 8.842, 16.824], [3.908, 1.899, 22.292], [3.874, 3.645, 20.334], [6.369, 5.466, 16.914], [6.393, 7.149, 20.532], [1.472, 5.396, 22.342], [10.53, 8.899, 20.815], [5.284, 5.396, 20.818], [10.436, 7.228, 16.694], [3.144, 1.828, 15.293], [10.304, 8.908, 18.697], [9.115, 10.649, 20.328], [5.12, 5.304, 18.624], [4.67, 1.942, 18.614], [6.719, 8.897, 22.345], [8.39, 3.154, 14.412], [1.988, 0.601, 17.877], [1.466, 1.902, 22.344], [10.194, 4.843, 13.825], [1.219, 8.966, 17.118], [1.797, 10.05, 15.492], [3.912, 5.397, 22.287], [9.158, 1.893, 22.288], [4.666, 10.055, 16.524], [0.264, 2.241, 14.721], [4.289, 10.229, 11.702], [3.821, 10.384, 14.368], [8.349, 1.802, 12.375], [10.457, 10.026, 14.064], [6.309, 4.957, 14.841], [8.073, 6.218, 13.543], [1.938, 3.39, 17.29]]}, "run_times": ["melt and quench of 2 cells with the learned potential PET-MAD, 64 runs (153 atoms): 2,078 to 5,791 s each on 4 vCPUs (AMD EPYC, Intel Xeon).", "r²SCAN relaxation, 127 runs (153 atoms): 92 to 796 s each on 16 vCPUs (AMD EPYC, Intel Xeon).", "HSE06 single point, 4 runs (153 atoms): 467 to 1,190 s each on 16 vCPUs (AMD EPYC, Intel Xeon)."]}